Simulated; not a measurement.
{"title": "The residual resistivity of amorphous Cu80N20", "composition, at.%": {"Cu": 80.0, "N": 20.0}, "series": ["The residual resistivity of amorphous Cu–N"], "method": "The Kubo–Greenwood formula, summed by our own script on the levels and velocities of plane-wave PAW DFT in VASP 6.6.1, in r²SCAN, PBEsol and LDA, all on structures that PBEsol relaxed at 520 eV on 2×2×2 k-points. Each method has one self-consistent run on each cell, on 8 other inequivalent k-points, at 400 eV, with a Gaussian smearing of 0.1 eV and the PBE PAW datasets N and Cu. The runs have no spin, and no moments were tried. A periodic cell conducts perfectly by itself, so each one's conductivity, as a mean over directions, was summed with an added scattering rate η of 0.1 to 0.5 eV (a Lorentzian's half width), and fitted to 1/(ρ + aη) + cη. The result is the cells' mean ρ, and the extrapolation is our own. The atoms are at rest, so it leaves out phonons, as well as grain boundaries, surfaces, spin–orbit coupling and localisation beyond the cell.", "structures found by": "Three glasses of 140 atoms in a cube were quenched on the learned potential PET-MAD-XS, which has no spin, with every mass set to 40 u. Each random packing was held at 4200 K for 4 ps, cooled to 1260 K at a fixed volume, in 20 ps, and then further at zero pressure. The learned potential PET-MAD relaxed its atoms, and PBEsol then relaxed those and its volume. That is a far faster quench than any real one, and a deposited film may be less dense, differently ordered, partly crystalline or of several phases.", "our tests": "We haven't tested the size of the glass's cell, or the speed of its quench.", "lab check": "This method missed its lab check on glasses. r²SCAN (or PBEsol, for one with moments) was off by a factor of 1.5 on average, where our limit for passing is 1.35, against the measured resistivities of 14 amorphous alloys of transition metals with Si, Al or N. It was too low for 12 of them, and sevenfold too low for the richest in Si. It also put two of Ti with Si in the wrong order, among three pairs that differ only in composition. All were of two elements, only one had N, and none had Cu, Ru, Rh, Ir, B, C, O or two transition metals.", "doubts": ["Some of these results are doubtful; see the notes after them."], "results": {"r²SCAN": {"the residual resistivity, in µΩ·cm": 213, "the same from each cell alone, µΩ·cm": [194, 269, 176], "the same from η of 0.2 to 0.6 eV, µΩ·cm": 213, "states at the Fermi level, per eV and atom": 0.25}, "PBEsol": {"the residual resistivity, in µΩ·cm": 204, "the same from each cell alone, µΩ·cm": [186, 258, 169], "the same from η of 0.2 to 0.6 eV, µΩ·cm": 203, "states at the Fermi level, per eV and atom": 0.27}, "LDA": {"the residual resistivity, in µΩ·cm": 205, "the same from each cell alone, µΩ·cm": [187, 260, 169], "the same from η of 0.2 to 0.6 eV, µΩ·cm": 204, "states at the Fermi level, per eV and atom": 0.27}}, "the methods' range, as % of their mean": 4, "each element's rough share of the states at the Fermi level within the atoms' spheres, in r²SCAN, %": {"Cu": 87, "N": 13}, "the relaxed cells, in PBEsol": {"density, g/cm³": 7.47, "shortest and typical distance from an atom of the first element to the nearest of the second, Å": {"N–N": [1.12, 2.03], "N–Cu": [1.8, 1.89], "Cu–Cu": [2.3, 2.41]}}, "the first cell": {"vectors, Å": [[11.899, 0.0, 0.0], [0.0, 11.899, 0.0], [0.0, 0.0, 11.899]], "atoms, Å": [["N", 11.29, 6.46, 5.56], ["N", 11.32, 2.68, 5.18], ["N", 2.25, 6.85, 8.81], ["N", 6.57, 2.47, 5.28], ["N", 4.22, 2.06, 1.42], ["N", 0.31, 8.94, 7.25], ["N", 10.94, 9.75, 4.62], ["N", 9.0, 4.49, 3.38], ["N", 0.99, 11.51, 5.48], ["N", 6.7, 10.83, 4.42], ["N", 10.04, 9.26, 5.09], ["N", 1.55, 11.71, 6.44], ["N", 0.51, 2.41, 5.12], ["N", 9.85, 0.43, 4.18], ["N", 3.73, 10.73, 4.64], ["N", 11.37, 0.5, 7.92], ["N", 1.64, 11.28, 1.79], ["N", 4.64, 9.24, 1.53], ["N", 8.8, 4.03, 7.67], ["N", 8.19, 7.72, 7.21], ["N", 1.67, 11.03, 9.97], ["N", 9.38, 10.52, 7.42], ["N", 8.39, 10.74, 6.93], ["N", 11.85, 9.48, 8.18], ["N", 11.43, 2.35, 1.87], ["N", 10.42, 1.09, 7.86], ["N", 0.64, 3.76, 7.76], ["N", 9.53, 0.72, 5.22], ["Cu", 9.39, 7.56, 0.53], ["Cu", 11.73, 0.91, 10.66], ["Cu", 5.01, 7.5, 5.52], ["Cu", 1.28, 2.92, 2.4], ["Cu", 3.88, 2.84, 3.17], ["Cu", 8.0, 8.34, 9.0], ["Cu", 2.88, 0.83, 1.83], ["Cu", 4.05, 1.5, 11.48], ["Cu", 5.6, 5.03, 1.97], ["Cu", 5.59, 11.28, 8.08], ["Cu", 0.98, 7.11, 10.22], ["Cu", 2.81, 9.73, 1.37], ["Cu", 2.4, 2.54, 5.15], ["Cu", 2.8, 6.72, 4.68], ["Cu", 8.07, 2.69, 11.26], ["Cu", 2.38, 4.59, 3.79], ["Cu", 3.67, 0.86, 6.76], ["Cu", 6.35, 2.98, 3.42], ["Cu", 0.32, 0.69, 1.7], ["Cu", 1.48, 7.66, 1.04], ["Cu", 8.77, 7.38, 3.27], ["Cu", 0.36, 5.11, 6.41], ["Cu", 4.53, 5.02, 11.47], ["Cu", 3.17, 4.78, 6.26], ["Cu", 5.91, 2.89, 0.89], ["Cu", 4.4, 9.17, 11.42], ["Cu", 3.36, 6.05, 2.02], ["Cu", 5.11, 11.4, 10.5], ["Cu", 9.71, 9.5, 1.83], ["Cu", 0.9, 7.75, 5.89], ["Cu", 3.34, 10.66, 9.13], ["Cu", 11.75, 10.34, 9.9], ["Cu", 9.03, 2.1, 8.57], ["Cu", 9.95, 5.53, 4.6], ["Cu", 9.81, 7.28, 6.35], ["Cu", 3.2, 6.99, 11.51], ["Cu", 3.94, 0.7, 4.32], ["Cu", 1.94, 9.26, 10.92], ["Cu", 6.23, 7.05, 3.37], ["Cu", 2.33, 2.77, 7.7], ["Cu", 5.13, 10.35, 3.2], ["Cu", 5.69, 9.25, 9.34], ["Cu", 10.75, 11.1, 0.16], ["Cu", 4.35, 9.24, 7.32], ["Cu", 6.67, 0.77, 11.74], ["Cu", 10.26, 7.27, 10.1], ["Cu", 7.54, 6.4, 1.31], ["Cu", 3.03, 7.17, 7.08], ["Cu", 5.53, 7.1, 10.53], ["Cu", 3.49, 8.15, 9.37], ["Cu", 10.14, 5.56, 2.15], ["Cu", 2.2, 0.98, 9.7], ["Cu", 2.31, 10.79, 3.48], ["Cu", 9.87, 11.85, 2.36], ["Cu", 7.39, 8.79, 1.9], ["Cu", 6.9, 1.09, 9.35], ["Cu", 7.98, 6.6, 10.58], ["Cu", 7.2, 9.06, 4.35], ["Cu", 1.71, 4.92, 11.34], ["Cu", 10.11, 1.64, 0.61], ["Cu", 7.18, 8.74, 11.4], ["Cu", 4.63, 3.57, 7.97], ["Cu", 1.71, 11.49, 11.79], ["Cu", 8.15, 5.86, 7.65], ["Cu", 9.15, 0.54, 10.54], ["Cu", 1.07, 5.34, 1.85], ["Cu", 3.08, 9.06, 5.23], ["Cu", 4.69, 2.95, 5.48], ["Cu", 11.26, 7.66, 2.25], ["Cu", 11.32, 5.08, 10.08], ["Cu", 0.4, 6.2, 3.98], ["Cu", 1.53, 8.33, 3.38], ["Cu", 7.48, 11.13, 2.72], ["Cu", 11.49, 8.71, 11.75], ["Cu", 5.29, 10.77, 5.75], ["Cu", 8.33, 11.03, 0.52], ["Cu", 5.92, 10.55, 0.82], ["Cu", 6.62, 0.76, 4.57], ["Cu", 1.59, 2.28, 11.74], ["Cu", 6.9, 4.77, 11.57], ["Cu", 8.76, 4.52, 9.59], ["Cu", 11.5, 6.28, 0.19], ["Cu", 5.52, 0.81, 2.19], ["Cu", 3.84, 5.69, 9.12], ["Cu", 6.21, 5.24, 9.27], ["Cu", 7.85, 3.53, 6.1], ["Cu", 6.77, 9.11, 6.91], ["Cu", 10.67, 3.95, 7.92], ["Cu", 10.05, 3.12, 2.73], ["Cu", 10.35, 2.89, 10.48], ["Cu", 0.73, 3.03, 9.59], ["Cu", 3.17, 3.75, 1.04], ["Cu", 5.32, 7.39, 1.06], ["Cu", 7.36, 5.06, 4.13], ["Cu", 5.81, 5.17, 6.52], ["Cu", 6.09, 1.52, 6.94], ["Cu", 7.94, 4.01, 1.8], ["Cu", 11.59, 3.77, 0.51], ["Cu", 7.01, 3.29, 8.32], ["Cu", 7.42, 10.75, 10.07], ["Cu", 5.55, 7.16, 7.95], ["Cu", 0.26, 9.94, 1.91], ["Cu", 1.51, 5.21, 8.54], ["Cu", 4.77, 5.24, 4.26], ["Cu", 7.4, 6.99, 5.58], ["Cu", 9.45, 9.53, 10.71], ["Cu", 3.16, 3.35, 10.05], ["Cu", 9.41, 4.97, 11.8], ["Cu", 7.92, 1.53, 1.81], ["Cu", 5.65, 3.03, 10.32], ["Cu", 4.45, 1.36, 8.98], ["Cu", 4.02, 8.13, 3.06]]}, "notes_on_the_results": {"doubts": ["Up to 16 of a cell's light atoms ended within 1.6 Å of another, and so are bonded to each other.", "Over a quarter of a cell's N has paired, some as closely as in N₂, so it is partly a metal with trapped molecules.", "Its elements have begun to part, on the scale of the whole cell, so the value may depend on the cell's size.", "A relaxation stopped early, with forces of up to 0.87 eV/Å and pressures of up to 0.1 GPa."]}, "run_times": ["melting and quenching, on the learned potential PET-MAD-XS, 3 runs (140 atoms): 988 to 1,136 s each on 4 vCPUs (AMD EPYC).", "relaxations with the learned potential PET-MAD, and not DFT, 3 runs (140 atoms): 40 to 79 s each on 4 vCPUs (AMD EPYC).", "PBEsol relaxation, in VASP, 12 runs (140 atoms): 1,767 to 5,142 s each on 32 vCPUs (AMD EPYC, Intel Xeon).", "r²SCAN single point with optical matrix elements, in VASP, 3 runs (140 atoms): 1,283 to 2,004 s each on 32 vCPUs (AMD EPYC).", "PBEsol single point with optical matrix elements, in VASP, 3 runs (140 atoms): 814 to 1,244 s each on 32 vCPUs (AMD EPYC, Intel Xeon).", "LDA single point with optical matrix elements, in VASP, 3 runs (140 atoms): 1,183 to 1,677 s each on 32 vCPUs (AMD EPYC)."]}